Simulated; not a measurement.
{"formula": "HfRh3", "space_group": "Pm-3m", "property": "sound speeds, the Debye temperature, and rough estimates of the thermal conductivity", "method": {"name": "Christoffel's equation for sound, starting from the crystal as relaxed in PBEsol", "program": "dft", "run_in": "PBEsol", "by_quantity": ["Debye temperature, longitudinal speed of sound, transverse speed of sound: PBEsol, from the elastic constants"], "in_general": "The elastic constants, from strained cells in the ground state's own method, give the speeds and the Debye temperature. Cahill's model gives the conductivity of a glass, and Slack's formula a rough one for the crystal, with no scattering calculated and the anharmonicity guessed from Poisson's ratio. In our test on 51 measured crystals, with r²SCAN's elastic constants, Slack's was typically off by a factor of 2.6, either way. The ground state's own program gives the stresses. Our own scripts fit the elastic constants to them, and apply the published formulas."}, "structure": {"cell": {"a": 3.895}, "sites": [["Hf", "1a", 0, 0, 0], ["Rh", "3c", 0, 0.5, 0.5]], "relaxed_in": "PBEsol", "starting_structure": "a measured one from the Crystallography Open Database"}, "values": {"longitudinal_sound_speed_of_a_polycrystal_in_km/s": 5.52, "shear_sound_speed_of_a_polycrystal_in_km/s": 3.06, "Debye_mean_of_the_sound_speeds_in_km/s": 3.38, "highest_sound_speed_in_any_direction_in_km/s": 5.87, "lowest_sound_speed_in_any_direction_in_km/s": 2.49, "acoustic_impedance_of_a_polycrystal_in_MRayl": 75.6, "Debye_temperature_from_the_elastic_constants_in_K": 410, "least_lattice_thermal_conductivity_at_300_K_by_Cahill's_model_in_W/(m_K)": 0.95, "lattice_thermal_conductivity_at_300_K_by_Slack's_formula_in_W/(m_K)": null}, "notes_on_the_results": {"notes": ["Sound, from the elastic constants by the DFT code's PBEsol: in a polycrystal 5.52 km/s lengthwise and 3.06 in shear, from a bulk modulus of 247 GPa, a shear modulus of 128 GPa and a density of 13.69 g/cm³. Its acoustic impedance is 75.6 MRayl.", "The three waves' speeds in km/s are 5.13, 3.51 and 3.51 along a. Over all directions they range from 2.49 to 5.87.", "Debye temperature: 410 K, from a mean speed of 3.38 km/s, which is over the single crystal's directions and weights the slowest waves most.", "Cahill's model gives 0.95 W/(m K) at 300 K for the conductivity that its lattice would have as a glass, which is roughly the least that it could have.", "In PBEsol it is a metal, whose electrons carry and scatter heat, so Slack's estimate is left out."]}, "run_times": {"this_calculation": ["PBEsol relaxation in a fixed cell for the elastic constants, 2 runs (4 atoms, 19×19×19 k-mesh, 1 step): 7 s each on 16 vCPUs (AMD EPYC)."]}}